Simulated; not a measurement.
{"formula": "MnO2", "space_group": "C2/m", "property": "orbital make-up of the electronic states", "method": {"name": "r²SCAN+U (U = 1.7 eV on Mn), with Löwdin's projections of the states", "program": "our DFT code", "known_error": "In our tests on eleven compounds of Cr to Ni, VASP's U, which acts on other orbitals than our DFT code's, gave the d states 1 to 9 points more of the valence edge, in one made the lowest empty state another band's, and moved the d states' centre up by up to 0.4 eV and the anion's p down by up to 0.6 in the five where those were compared, while another choice of orbitals often changes a share by 10 to 60% of itself."}, "notes": ["Our DFT code projects the states on free atoms' orbitals, made orthogonal by Löwdin's method, and our own script averages over energy, so counts and shares are approximate.", "A shell's centre is the mean energy of the middle 80% of its filled states, over all its element's atoms, and its marks are the means around their 10% and 90% points. Its count includes its share of the bonds, so a formally empty shell has one too.", "What a shell has below the lowest energy that is counted, as in the 2s bands of N, O and F, is left out, so its count can be short.", "Energies are from the valence-band top, and states are counted down to −12 eV. A shell may have gaps between its marks, so its centre is a mean and needn't be a level. Weight in a distant band can pull a mark far out, and the centre too.", "The U lowers the filled states of the shell that it acts on and raises the empty ones, so these figures depend on its size.", "The shares of the highest filled and the lowest empty state are means over any states that are degenerate with them. Those within 0.3 eV can differ, since a flatter band nearby can outweigh that state.", "The rest of the states lies in shells that aren't named, such as most elements' outer s, or in no orbital, as between the atoms. Most metals' empty p shells aren't projected on, so their neighbours' counts and shares take in part of that weight.", "The remaining notes are on the crystal's structure and ground state.", "In our tests on oxides, the gap in r²SCAN with a U missed measured ones by 0.5 eV on average, and was about as often too wide as too narrow.", "r²SCAN+U can choose the wrong magnetic order, or give one to a crystal that really has none."], "structure": {"cell": {"a": 13.624, "b": 2.869, "c": 4.465, "beta": 92.54}, "sites": [["Mn", "2a", 0, 0, 0], ["Mn", "4i", 0.3411, 0, 0.479], ["O", "4i", 0.0995, 0, 0.3099], ["O", "4i", 0.228, 0, 0.7148], ["O", "4i", 0.4379, 0, 0.1878]], "relaxed_in": "r²SCAN+U (U = 1.7 eV on Mn)", "starting_structure": "a calculated one from the Materials Project"}, "values": {"filled_shells": {"Mn 3d": {"electrons_per_atom": 4.8, "centre_eV": -4.35, "lower_mark_eV": -6.5, "upper_mark_eV": -1.8}, "O 2p": {"electrons_per_atom": 4.9, "centre_eV": -3.41, "lower_mark_eV": -6.1, "upper_mark_eV": -1.0}}, "shares_within_0.3_eV_of_the_valence_band_top_percent": {"O 2p": 81, "Mn 3d": 17, "the rest": 1}, "shares_within_0.3_eV_of_the_conduction_band_bottom_percent": {"Mn 3d": 70, "O 2p": 24, "the rest": 6}, "shares_of_the_highest_filled_state_percent": {"O 2p": 74, "Mn 3d": 24, "the rest": 2}, "shares_of_the_lowest_empty_state_percent": {"Mn 3d": 74, "O 2p": 20, "the rest": 6}, "other_spins_edge_below_the_valence_band_top_eV": 0.32, "other_spins_edge_above_the_conduction_band_bottom_eV": 0.31, "top_and_bottom_have_opposite_spins": false}, "ground_state": {"method": "r²SCAN+U", "program": "our DFT code", "energy_above_hull_meV_per_atom": 0, "magnetic_order": "ferrimagnetic"}, "run_times": {"this_property": ["Our DFT code, r²SCAN+U single point with density of states (9 atoms, 486 k-points, 5,200-point k-mesh for the density of states, spin-polarised): 68 s on 16 vCPUs (AMD EPYC)."]}}